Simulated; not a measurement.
{"formula": "Ti2O3", "space_group": "R-3c", "property": "relaxed structure and ground state", "method": {"name": "r²SCAN", "program": "ABINIT 10.8.3", "in_general": "The crystal is relaxed with density functional theory in ABINIT, a plane-wave PAW code, using r²SCAN, a meta-GGA functional, with spin. DFT starts from a learned potential's guess (PET-MAD or PET-OMat) where that lies near the starting structure, and from the starting structure too where the guess goes far. A few collinear magnetic orders are tried wherever a moment survives, and the relaxation keeps the starting symmetry unless such an order lowers it. All this is at 0 K, for perfectly ordered crystals, without zero-point energy, spin–orbit coupling, a Hubbard U or long-range dispersion forces. ABINIT's PAW files are the JTH set, which was made with PBE.", "caveats": ["With this program's PAW files, the formation energies of some oxides, nitrides and fluorides lay 0.04 to 0.07 eV per atom from another program's in tests."]}, "values": {"volume_Å3_per_atom": 10.36, "density_g_per_cm3": 4.61, "formation_energy_eV_per_atom": -3.155, "band_gap_eV": 0.0, "magnetic_order": "none"}, "structure": {"cell": {"a": 5.102, "c": 13.787}, "sites": [["Ti", "12c", 0, 0, 0.1557], ["O", "18e", 0.3143, 0, 0.25]], "relaxed_in": "r²SCAN", "starting_structure": "a measured one from the Crystallography Open Database", "before_relaxation": {"space_group": "R-3c", "cell": {"a": 5.149, "c": 13.642}, "sites": [["Ti", "12c", 0, 0, 0.155], ["O", "18e", 0.317, 0, 0.25]]}}, "measured": ["Measured at an unlisted temperature: a = 5.149 Å and c = 13.642 Å (Zeitschrift für Kristallographie 117, 235, 1962; COD 9008082). The relaxed volume is 0.8% smaller. In the measured cell, the relaxed fractional coordinates put every atom within 0.02 Å of its measured place."], "notes_on_the_results": {"notes": ["Relaxed Ti₂O₃: space group R-3c, 10 atoms in the primitive cell, 10.36 Å³ per atom, 4.61 g/cm³", "Neighbours: Ti has 6 O (3 at 2.02 and 3 at 2.06 Å) [TiO₆ octahedron, angles 85 to 98°]. O has 4 Ti (2 at 2.02 and 2 at 2.06 Å). The shortest Ti–Ti distance is 2.60 Å.", "Formation energy: −3.155 eV per atom, from ω-Ti (space group P6/mmm, lower in r²SCAN than its usual form) and O₂ molecules.", "Magnetism: no moments. No lower state came from starting with parallel or opposed spins.", "Band gap (r²SCAN): none, as the valence and conduction bands overlap, by at least 0.38 eV. The density of states at the Fermi level, averaged over about 0.1 eV, is 0.23 per eV per atom."]}, "run_times": {"this_calculation": ["ABINIT, r²SCAN single point, 10 runs: from 65 s (10 atoms, 128 k-points, light settings) to 15 min (20 atoms, 64 k-points, spin-polarised, light settings) on 16 vCPUs, summing to 48 min.", "The learned potential PET-OMat, finite-difference Hessian to precondition DFT's relaxation, 2 runs (10 atoms): 13 to 14 s each on 4 vCPUs.", "ABINIT, r²SCAN relaxation, 2 runs (10 atoms): 4.6 min (448 k-points, 2 steps) and 5.7 min (6×6×6 k-mesh, 3 steps) on 16 vCPUs (AMD EPYC).", "ABINIT, r²SCAN single point with band energies (10 atoms, 448 k-points, bands at 593 k-points): 9.2 min on 16 vCPUs (AMD EPYC).", "Together these used 18 vCPU-hours."]}}